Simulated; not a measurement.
{"formula": "Hf3ZrO8", "space_group": "P1", "property": "large polarons", "method": {"name": "r²SCAN, by Fröhlich's model and Feynman's solution of it, from the band masses, the Born charges and the vibrations at Γ", "program": "dft", "known_error": "In our tests on six simple semiconductors and halides, the electrons' coupling lay within 20% of the value that follows from measurements in five (listed by Devreese, arXiv:cond-mat/0004497) and was half of it in CuCl (whose measured phonon we took from memory), and holes, edges of d or f bands and compounds of Pb, Bi or Po weren't tested."}, "notes": ["Spin–orbit coupling is left out. Where an edge is made of the levels of Hf, other than s levels, it can change that carrier's mass severalfold, and the other values change with the mass.", "Masses are in electron masses, at the polar phonons' energy from each band edge, and α is the Fröhlich coupling. The model leaves out short-range forces, which can trap a carrier whatever its α.", "Here k is in the reciprocal vectors of the cell that is given.", "The remaining notes are on the crystal's structure and ground state.", "The gap in r²SCAN is typically 20 to 30% too narrow, by our tests."], "caution": "Some of these results are doubtful; see the notes after them.", "values": {"electron_frohlich_coupling": 3.37, "electron_polaron_binding_meV": 271, "electron_polaron_mass_m_e": 6.1, "hole_frohlich_coupling": 3.35, "hole_polaron_binding_meV": 269, "hole_polaron_mass_m_e": 5.5, "mean_longitudinal_polar_phonon_meV": 77}, "structure": {"cell": {"a": 5.041, "b": 5.069, "c": 5.256, "alpha": 90.09, "beta": 90.01, "gamma": 90.15}, "sites": [["Hf", "1a", 0, 0, 0], ["Hf", "1a", 0, 0.5007, 0.4353], ["Hf", "1a", 0.5346, 0.5004, 0.9356], ["Zr", "1a", 0.5329, 0.0008, 0.4989], ["O", "1a", 0.1954, 0.1417, 0.3358], ["O", "1a", 0.2008, 0.6429, 0.1035], ["O", "1a", 0.3369, 0.1406, 0.8374], ["O", "1a", 0.3373, 0.6371, 0.6027], ["O", "1a", 0.7301, 0.2514, 0.1981], ["O", "1a", 0.7312, 0.7498, 0.2353], ["O", "1a", 0.8069, 0.2504, 0.7001], ["O", "1a", 0.8076, 0.7491, 0.7367]], "relaxed_in": "r²SCAN", "starting_structure": "an ordered model of a disordered alloy, made by putting other elements into a structure from the Materials Project or the Crystallography Open Database and relaxing it with the learned potential PET-OMat"}, "ground_state": {"method": "r²SCAN", "program": "dft", "energy_above_hull_meV_per_atom": 20, "magnetic_order": "none"}, "notes_on_the_results": {"notes": ["ε∞ is 4.79 and ε₀ is 22.6, and 1/ε∞ − 1/ε₀, as a mean over directions, is 0.165. The longitudinal polar modes that screen most lie between 55 and 95 meV.", "Electrons, at a point near k = (0.49, −0.36, 0.26): the conductivity mass is 2.8, and α uses ⟨√m⟩² = 2.3. Summed over the polar modes, α is 3.37, and with a mean phonon of 77 meV the length √(ħ/2mω) is 4.6 Å. The polaron is bound by 271 meV, and its mass is 6.1. So heavy a carrier, with so short a length, may really be a small polaron, which this model doesn't describe.", "Holes, at Γ: the conductivity mass is 2.3, and α uses ⟨√m⟩² = 2.3. Summed over the polar modes, α is 3.35, and with a mean phonon of 77 meV the length √(ħ/2mω) is 4.7 Å. The polaron is bound by 269 meV, and its mass is 5.5. With the band's anisotropy, the coupling adds to the polaron's mass, to first order, as α = 3.99 would in a round band. By direction and band, the masses run from about 1.1 to 6.7 or more, so one mass stands for them only roughly. So heavy a carrier, with so short a length, may really be a small polaron, which this model doesn't describe. The band is no ellipsoid, and by a rough estimate its warping could change the polaron's mass by a tenth to a fifth.", "Each band within 0.12 eV of an edge is calculated out to 0.4 Å⁻¹ from it, and interpolated smoothly between the calculated directions. The conductivity mass is from the carriers' mean squared speed in those bands, by Boltzmann's weights. Their kT is set to two fifths of the phonons' energy, so that a parabolic band's current would be carried at that energy.", "For the coupling and the range of masses, a band is taken as a parabola in each direction, which understates α and the polaron's mass where it flattens further out. Where it doesn't reach the phonons' energy, the parabola is fitted where it comes nearest to that, and is rough. In the coupling, a split-off band counts by its Boltzmann factor at 300 K, or is left out if it's over 0.04 eV away and flat in some direction. A polaron's mass is the conductivity mass times the factor that Feynman's whole solution gives for the ellipsoid that best fits its band."]}, "run_times": {"this_property": ["r²SCAN DFPT Γ-point phonons, permittivity and Born charges with their ground state (12 atoms, 90 k-points, 90-point k-mesh for the density and further k-points of its own for the field's response): 76 s on 16 vCPUs (Intel Xeon).", "r²SCAN single point with band energies, 2 runs (12 atoms, 90 k-points): 11 s (bands at 189 k-points) and 19 s (bands at 393 k-points) on 16 vCPUs (AMD EPYC).", "r²SCAN single point with band energies, 3 runs (12 atoms, 90 k-points): from 15 s (bands at 1 k-point) to 19 s (bands at 15 k-points) on 4 vCPUs (AMD EPYC), summing to 51 s.", "Together these used 32 vCPU-minutes."]}}